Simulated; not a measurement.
{"material": "amorphous Si₀.₉Be₀.₁O₁.₉ on Si", "family": "amorphous insulators on silicon, germanium and other cubic channels", "design": {"channel": "Si", "host": "Si", "guest": "Be", "share": 0.1, "nitrogen": 0}, "what": "one periodic stack of amorphous Si₀.₉Be₀.₁O₁.₉ and Si(001), with two interfaces", "formula": "Be4O100Si128", "method": "A stack is periodic, with two abrupt interfaces on Si(001), and has no native oxide, interlayer, hydrogen or fixed charge. The insulator has just enough extra anions to take the electrons of the faces' cut bonds. The insulator was melted and quenched between the faces by the learned potential PET-MAD, with every mass set to 25 u, under restraints that keep the channel whole, its back bonds free of anions, the anions apart and the film unpolarised. Then r²SCAN relaxed it for up to about eight steps at one k-point, with the channel's inner planes held, and lined up the two sides by the potentials at their atoms. The insulator's edges are medians over 6 cells of the glass alone, which PET-MAD quenched and r²SCAN relaxed. They are from PBE0 with 1/ε∞ of exact exchange, in one snapshot of PET-MAD's zero-point and 300 K vibrations. The channel's edges are HSE06's at r²SCAN's lattice, with the valence edge raised as spin–orbit coupling raises r²SCAN's. The code is our DFT code, but for the channel's lattice and spin–orbit shift and the glass's ε∞, which are VASP's.", "check_against_measurements": {"summary": "This method failed its check, against internal photoemission from one group on 12 channels and photoemission from seven groups on silicon. Between channels, a change in the insulator's conduction edge over the channel's valence edge was 0.68 eV off (root mean square), where 0.5 was allowed and predicting no change gives 0.70. A change of insulator was 0.69 eV off for electrons, against 0.64, and 0.87 for holes, against 0.92. Without silica, both were about twice as far off as predicting no change. Against internal photoemission, the conduction edges of insulators other than silica lay 0.5 eV too low on silicon, on average, and 0.5 eV too high on germanium. Barriers for holes were 0.7 eV too high on average, and Al₂O₃'s and HfO₂'s on silicon 0.9 to 2.3 eV too high. Nine of the alloy channels weren't compared, SiGe among them. The channel's gap, which the barrier for electrons subtracts, is unchecked, as are the density, the permittivity and the bonds.", "properties": {}}, "caveats": ["The potential feels no long-range field, and it sets where the ions near the interface end up, and so the interface's dipole. Melting eight pairs again in r²SCAN moved their mean barriers by up to 0.7 eV, and the standard errors leave that out.", "A stack has a gap if r²SCAN gives it over 0.3 eV at its one k-point. The others are averaged in, and the mean is unsound if they are the majority.", "By our own rule, a cell is partly crystallised if its cations' strongest Bragg peak is over half a perfect crystal's. Glassy ones have 0.15 to 0.4 of it, and some lie between.", "The hybrid's gaps of these glasses can miss those of real films by about 2 eV either way. Silica's is 9.9 eV against a measured 8.9 (Afanas'ev and Stesmans, 2000)."], "against_photoemission": "This very pair wasn't compared. In the check's SiO₂ on Si, the insulator's conduction edge over the channel's valence edge is 0.11 eV below the median of 3 series of measurements (whose values span 0.2 eV), and the barrier for holes is 1.13 eV above the median of 5 series of measurements (whose values span 0.5 eV). This design may miss by another amount.", "this_stack": {"electron_barrier_ev": 3.189, "hole_barrier_ev": 5.212, "r2scan_gap_at_one_k_point_ev": 1.23}, "mean_of_all_stacks": {"electron_barrier_ev": 3.124, "hole_barrier_ev": 5.275, "percent_with_a_gap": 60.0}, "partly_crystallised": false, "strongest_bragg_peak_of_the_cations": 0.195, "mean_atom_of_the_channel_faces": {"bonds_to_insulator_anions": 2.0, "bonds_to_insulator_cations": 0.0, "bonds_along_the_face": 0.0, "share_with_under_four_bonds": 0.0}, "largest_force_left_ev_angstrom": 0.082, "quench_ps": 13.8, "structure_from_learned_potential": {"lattice_angstrom": [[10.88, 0.0, 0.0], [0.0, 10.88, 0.0], [0.0, 0.0, 32.914]], "sites_fractional": [["Si", 0.0244, 0.0287, 0.4137], ["Si", 0.2292, 0.2374, 0.4035], ["Si", 0.9551, 0.4665, 0.4239], ["Si", 0.2632, 0.7774, 0.4115], ["Si", 0.4724, 0.9764, 0.4092], ["Si", 0.7611, 0.2491, 0.4066], ["Si", 0.4983, 0.5106, 0.4158], ["Si", 0.6975, 0.7264, 0.4191], ["Si", 0.1087, 0.3855, 0.3737], ["Si", 0.3732, 0.1227, 0.368], ["Si", 0.1174, 0.8766, 0.3722], ["Si", 0.3654, 0.6232, 0.3734], ["Si", 0.6119, 0.3695, 0.3737], ["Si", 0.8764, 0.1155, 0.3688], ["Si", 0.6163, 0.8673, 0.3712], ["Si", 0.8641, 0.6263, 0.3818], ["Si", 0.9982, 0.2505, 0.3301], ["Si", 0.2449, 0.996, 0.3293], ["Si", 0.9914, 0.744, 0.3344], ["Si", 0.2429, 0.4993, 0.3317], ["Si", 0.4985, 0.2486, 0.3293], ["Si", 0.7455, 0.992, 0.3306], ["Si", 0.4933, 0.7432, 0.3301], ["Si", 0.7467, 0.4998, 0.3342], ["Si", 0.125, 0.125, 0.2892], ["Si", 0.375, 0.375, 0.2892], ["Si", 0.125, 0.625, 0.2892], ["Si", 0.375, 0.875, 0.2892], ["Si", 0.625, 0.125, 0.2892], ["Si", 0.875, 0.375, 0.2892], ["Si", 0.625, 0.625, 0.2892], ["Si", 0.875, 0.875, 0.2892], ["Si", 0.0, 0.0, 0.2479], ["Si", 0.25, 0.25, 0.2479], ["Si", 0.0, 0.5, 0.2479], ["Si", 0.25, 0.75, 0.2479], ["Si", 0.5, 0.0, 0.2479], ["Si", 0.75, 0.25, 0.2479], ["Si", 0.5, 0.5, 0.2479], ["Si", 0.75, 0.75, 0.2479], ["Si", 0.125, 0.375, 0.2066], ["Si", 0.375, 0.125, 0.2066], ["Si", 0.125, 0.875, 0.2066], ["Si", 0.375, 0.625, 0.2066], ["Si", 0.625, 0.375, 0.2066], ["Si", 0.875, 0.125, 0.2066], ["Si", 0.625, 0.875, 0.2066], ["Si", 0.875, 0.625, 0.2066], ["Si", 0.0, 0.25, 0.1653], ["Si", 0.25, 0.0, 0.1653], ["Si", 0.0, 0.75, 0.1653], ["Si", 0.25, 0.5, 0.1653], ["Si", 0.5, 0.25, 0.1653], ["Si", 0.75, 0.0, 0.1653], ["Si", 0.5, 0.75, 0.1653], ["Si", 0.75, 0.5, 0.1653], ["Si", 0.125, 0.125, 0.124], ["Si", 0.375, 0.375, 0.124], ["Si", 0.125, 0.625, 0.124], ["Si", 0.375, 0.875, 0.124], ["Si", 0.625, 0.125, 0.124], ["Si", 0.875, 0.375, 0.124], ["Si", 0.625, 0.625, 0.124], ["Si", 0.875, 0.875, 0.124], ["Si", 0.9998, 0.0039, 0.0817], ["Si", 0.2505, 0.2461, 0.0789], ["Si", 0.0066, 0.4926, 0.0834], ["Si", 0.2526, 0.754, 0.0815], ["Si", 0.5021, 0.9946, 0.082], ["Si", 0.7459, 0.2507, 0.0838], ["Si", 0.4997, 0.4963, 0.0826], ["Si", 0.7584, 0.7456, 0.086], ["Si", 0.118, 0.3698, 0.0366], ["Si", 0.3801, 0.1156, 0.0375], ["Si", 0.1214, 0.8781, 0.0396], ["Si", 0.3916, 0.6332, 0.0416], ["Si", 0.6162, 0.3639, 0.0404], ["Si", 0.8704, 0.1309, 0.0424], ["Si", 0.6409, 0.868, 0.0453], ["Si", 0.8817, 0.6229, 0.0454], ["Si", 0.9381, 0.2845, 0.9964], ["Si", 0.2475, 0.9938, 0.9965], ["Si", 0.019, 0.7256, 0.0017], ["Si", 0.2404, 0.5278, 0.0073], ["Si", 0.5356, 0.2043, 0.9949], ["Si", 0.7488, 0.002, 0.0024], ["Si", 0.562, 0.7172, 0.0023], ["Si", 0.7483, 0.5001, 0.0091], ["O", 0.5005, 0.1958, 0.8663], ["O", 0.961, 0.5054, 0.6266], ["O", 0.8047, 0.3982, 0.7679], ["O", 0.5612, 0.8777, 0.527], ["O", 0.3926, 0.5448, 0.5529], ["O", 0.6291, 0.1094, 0.5186], ["Si", 0.8762, 0.5584, 0.6631], ["Si", 0.2944, 0.1659, 0.5386], ["Si", 0.6271, 0.0222, 0.7064], ["O", 0.3167, 0.6235, 0.8464], ["O", 0.9112, 0.8437, 0.7505], ["O", 0.0787, 0.051, 0.6048], ["O", 0.965, 0.8581, 0.5813], ["Si", 0.5835, 0.6875, 0.7879], ["O", 0.8885, 0.335, 0.8879], ["O", 0.6555, 0.6041, 0.9873], ["O", 0.5194, 0.2585, 0.4661], ["Si", 0.8766, 0.9701, 0.8576], ["O", 0.6437, 0.1024, 0.9875], ["Be", 0.5953, 0.3625, 0.6118], ["O", 0.8841, 0.5787, 0.9011], ["O", 0.6152, 0.5432, 0.7823], ["Si", 0.8862, 0.4741, 0.8681], ["O", 0.1815, 0.1066, 0.5126], ["O", 0.1602, 0.0882, 0.969], ["Si", 0.4235, 0.1336, 0.7546], ["O", 0.5535, 0.8947, 0.6989], ["O", 0.6405, 0.3072, 0.812], ["Si", 0.1552, 0.7105, 0.4992], ["O", 0.2245, 0.4282, 0.8092], ["O", 0.5937, 0.0237, 0.5914], ["O", 0.4238, 0.2381, 0.7889], ["O", 0.2131, 0.8814, 0.775], ["O", 0.8198, 0.9314, 0.9673], ["O", 0.7947, 0.949, 0.8171], ["O", 0.4116, 0.763, 0.9038], ["Si", 0.2256, 0.0938, 0.6899], ["O", 0.0413, 0.3921, 0.7596], ["Si", 0.0206, 0.5202, 0.5823], ["O", 0.1522, 0.3181, 0.9425], ["O", 0.5356, 0.0251, 0.4509], ["O", 0.4028, 0.0628, 0.541], ["Si", 0.9191, 0.203, 0.9046], ["O", 0.0109, 0.4024, 0.5523], ["Si", 0.9176, 0.461, 0.7447], ["O", 0.2469, 0.7449, 0.5379], ["Si", 0.394, 0.3324, 0.4743], ["O", 0.4776, 0.7271, 0.7561], ["O", 0.4167, 0.0045, 0.7795], ["O", 0.2781, 0.4151, 0.8868], ["Si", 0.4714, 0.7739, 0.7092], ["O", 0.1664, 0.5559, 0.587], ["O", 0.9369, 0.6253, 0.5615], ["O", 0.3702, 0.8761, 0.424], ["O", 0.9995, 0.015, 0.4625], ["O", 0.5996, 0.4265, 0.5671], ["Si", 0.9555, 0.0062, 0.583], ["O", 0.2511, 0.2043, 0.5841], ["O", 0.7303, 0.1704, 0.4478], ["Si", 0.4388, 0.8719, 0.9357], ["Si", 0.1915, 0.1301, 0.6216], ["O", 0.5357, 0.7164, 0.8338], ["Si", 0.9646, 0.7216, 0.7286], ["O", 0.971, 0.7431, 0.9542], ["O", 0.1328, 0.1306, 0.4156], ["O", 0.4917, 0.2295, 0.9477], ["Si", 0.7848, 0.8911, 0.7716], ["O", 0.1099, 0.5558, 0.9208], ["O", 0.6065, 0.609, 0.4257], ["Si", 0.5872, 0.5781, 0.6473], ["Si", 0.0355, 0.1068, 0.5002], ["O", 0.1109, 0.7373, 0.7238], ["Si", 0.2031, 0.8509, 0.727], ["Si", 0.5025, 0.2868, 0.8271], ["Si", 0.1016, 0.1147, 0.8411], ["O", 0.0201, 0.7695, 0.5063], ["O", 0.073, 0.154, 0.8926], ["O", 0.8336, 0.0558, 0.6053], ["Be", 0.8817, 0.8495, 0.936], ["O", 0.6804, 0.2479, 0.6001], ["O", 0.3287, 0.813, 0.7039], ["Si", 0.9364, 0.3694, 0.5104], ["O", 0.9974, 0.2467, 0.4904], ["Si", 0.4046, 0.7393, 0.8555], ["Si", 0.5435, 0.0146, 0.5454], ["Si", 0.0833, 0.3848, 0.8065], ["Si", 0.659, 0.7737, 0.5124], ["O", 0.1783, 0.5618, 0.5074], ["Si", 0.5387, 0.5646, 0.5608], ["O", 0.4885, 0.9996, 0.9153], ["O", 0.0111, 0.0012, 0.837], ["O", 0.1442, 0.1968, 0.6643], ["O", 0.9352, 0.2048, 0.9532], ["Si", 0.7038, 0.4374, 0.8009], ["O", 0.8446, 0.4016, 0.9859], ["O", 0.518, 0.6621, 0.6808], ["O", 0.3435, 0.8652, 0.8407], ["O", 0.5502, 0.4349, 0.647], ["O", 0.1353, 0.632, 0.9988], ["O", 0.9296, 0.6051, 0.757], ["Si", 0.3159, 0.4762, 0.8441], ["O", 0.3203, 0.9057, 0.9638], ["O", 0.7625, 0.4909, 0.8418], ["Be", 0.7047, 0.3296, 0.5563], ["O", 0.347, 0.2947, 0.5193], ["O", 0.9522, 0.0573, 0.5371], ["O", 0.555, 0.639, 0.6028], ["O", 0.0025, 0.4698, 0.8365], ["O", 0.7006, 0.7702, 0.7765], ["O", 0.8825, 0.8641, 0.8902], ["O", 0.2957, 0.0506, 0.6473], ["O", 0.6013, 0.6399, 0.5236], ["O", 0.1968, 0.74, 0.4537], ["O", 0.7966, 0.3467, 0.5236], ["O", 0.3028, 0.1527, 0.7266], ["O", 0.5412, 0.1293, 0.7256], ["Si", 0.2071, 0.4525, 0.9275], ["O", 0.4518, 0.4227, 0.8372], ["O", 0.2359, 0.0712, 0.8283], ["Si", 0.178, 0.1781, 0.9308], ["O", 0.9183, 0.6895, 0.6828], ["O", 0.8404, 0.0991, 0.8822], ["Si", 0.2553, 0.5956, 0.5496], ["O", 0.2831, 0.2919, 0.4454], ["O", 0.4335, 0.4702, 0.4595], ["O", 0.067, 0.2411, 0.8199], ["O", 0.7877, 0.7959, 0.5351], ["O", 0.7362, 0.5821, 0.6502], ["O", 0.6959, 0.786, 0.4645], ["Si", 0.3011, 0.9543, 0.8054], ["Be", 0.9921, 0.6271, 0.9236], ["O", 0.6769, 0.0808, 0.6641], ["O", 0.856, 0.3574, 0.418], ["O", 0.1497, 0.9763, 0.7065], ["O", 0.9594, 0.4743, 0.4738], ["Si", 0.4519, 0.1436, 0.9091], ["O", 0.5414, 0.8078, 0.9636], ["O", 0.892, 0.4505, 0.6968], ["Si", 0.9279, 0.7635, 0.5456], ["Si", 0.6969, 0.1027, 0.616], ["Si", 0.6053, 0.1402, 0.4714], ["O", 0.3026, 0.1486, 0.9076], ["O", 0.3023, 0.4868, 0.9639], ["O", 0.7313, 0.9927, 0.7402]]}, "structure_after_r2scan": {"lattice_angstrom": [[10.88, 0.0, 0.0], [0.0, 10.88, 0.0], [0.0, 0.0, 32.914]], "sites_fractional": [["Si", 0.0306, 0.0358, 0.4135], ["Si", 0.2356, 0.2418, 0.4025], ["Si", 0.96, 0.4731, 0.4219], ["Si", 0.2702, 0.7823, 0.4095], ["Si", 0.476, 0.9822, 0.4083], ["Si", 0.7674, 0.2561, 0.4057], ["Si", 0.5048, 0.5189, 0.4145], ["Si", 0.7037, 0.7325, 0.4168], ["Si", 0.1128, 0.389, 0.3736], ["Si", 0.3765, 0.1262, 0.367], ["Si", 0.1199, 0.8804, 0.3724], ["Si", 0.3698, 0.6275, 0.3723], ["Si", 0.615, 0.3734, 0.3736], ["Si", 0.8818, 0.1207, 0.3687], ["Si", 0.6203, 0.8736, 0.3707], ["Si", 0.8684, 0.6309, 0.3807], ["Si", 0.0024, 0.2539, 0.3296], ["Si", 0.247, 0.9986, 0.329], ["Si", 0.9951, 0.7473, 0.3335], ["Si", 0.2464, 0.5017, 0.3312], ["Si", 0.5022, 0.2518, 0.3289], ["Si", 0.75, 0.9969, 0.3303], ["Si", 0.4975, 0.7476, 0.3296], ["Si", 0.749, 0.5019, 0.3336], ["Si", 0.125, 0.125, 0.2892], ["Si", 0.375, 0.375, 0.2892], ["Si", 0.125, 0.625, 0.2892], ["Si", 0.375, 0.875, 0.2892], ["Si", 0.625, 0.125, 0.2892], ["Si", 0.875, 0.375, 0.2892], ["Si", 0.625, 0.625, 0.2892], ["Si", 0.875, 0.875, 0.2892], ["Si", 0.0, 0.0, 0.2479], ["Si", 0.25, 0.25, 0.2479], ["Si", 0.0, 0.5, 0.2479], ["Si", 0.25, 0.75, 0.2479], ["Si", 0.5, 0.0, 0.2479], ["Si", 0.75, 0.25, 0.2479], ["Si", 0.5, 0.5, 0.2479], ["Si", 0.75, 0.75, 0.2479], ["Si", 0.125, 0.375, 0.2066], ["Si", 0.375, 0.125, 0.2066], ["Si", 0.125, 0.875, 0.2066], ["Si", 0.375, 0.625, 0.2066], ["Si", 0.625, 0.375, 0.2066], ["Si", 0.875, 0.125, 0.2066], ["Si", 0.625, 0.875, 0.2066], ["Si", 0.875, 0.625, 0.2066], ["Si", 0.0, 0.25, 0.1653], ["Si", 0.25, 0.0, 0.1653], ["Si", 0.0, 0.75, 0.1653], ["Si", 0.25, 0.5, 0.1653], ["Si", 0.5, 0.25, 0.1653], ["Si", 0.75, 0.0, 0.1653], ["Si", 0.5, 0.75, 0.1653], ["Si", 0.75, 0.5, 0.1653], ["Si", 0.125, 0.125, 0.124], ["Si", 0.375, 0.375, 0.124], ["Si", 0.125, 0.625, 0.124], ["Si", 0.375, 0.875, 0.124], ["Si", 0.625, 0.125, 0.124], ["Si", 0.875, 0.375, 0.124], ["Si", 0.625, 0.625, 0.124], ["Si", 0.875, 0.875, 0.124], ["Si", 0.0011, 0.0049, 0.0815], ["Si", 0.2499, 0.2464, 0.0787], ["Si", 0.0059, 0.4937, 0.0832], ["Si", 0.2533, 0.7546, 0.0814], ["Si", 0.5022, 0.9944, 0.082], ["Si", 0.7476, 0.2496, 0.0835], ["Si", 0.501, 0.4956, 0.0827], ["Si", 0.7581, 0.7462, 0.0859], ["Si", 0.1192, 0.372, 0.0361], ["Si", 0.3811, 0.1161, 0.0371], ["Si", 0.1246, 0.8814, 0.0389], ["Si", 0.394, 0.6347, 0.0421], ["Si", 0.6184, 0.3637, 0.0404], ["Si", 0.8742, 0.1329, 0.0415], ["Si", 0.6414, 0.8694, 0.0452], ["Si", 0.8829, 0.6256, 0.0451], ["Si", 0.9423, 0.2888, 0.996], ["Si", 0.2541, 0.9927, 0.9949], ["Si", 0.0223, 0.7285, 0.0016], ["Si", 0.2424, 0.5309, 0.0081], ["Si", 0.5383, 0.2043, 0.9957], ["Si", 0.7513, 0.0029, 0.003], ["Si", 0.5643, 0.7172, 0.0024], ["Si", 0.7509, 0.5003, 0.0095], ["O", 0.5232, 0.2, 0.867], ["O", 0.9729, 0.518, 0.6253], ["O", 0.8266, 0.4125, 0.7671], ["O", 0.5721, 0.8869, 0.5252], ["O", 0.4048, 0.5567, 0.5521], ["O", 0.6374, 0.1192, 0.5168], ["Si", 0.8861, 0.5656, 0.6619], ["Si", 0.3061, 0.1753, 0.5367], ["Si", 0.6415, 0.0303, 0.7045], ["O", 0.3362, 0.6285, 0.8424], ["O", 0.9274, 0.8551, 0.7492], ["O", 0.0936, 0.0578, 0.6056], ["O", 0.9777, 0.8749, 0.5771], ["Si", 0.6011, 0.6946, 0.7856], ["O", 0.9098, 0.3505, 0.8879], ["O", 0.6573, 0.604, 0.9878], ["O", 0.532, 0.2696, 0.4643], ["Si", 0.8852, 0.982, 0.8565], ["O", 0.6449, 0.1014, 0.9875], ["Be", 0.6029, 0.3705, 0.6079], ["O", 0.9006, 0.5984, 0.8959], ["O", 0.6312, 0.5496, 0.7807], ["Si", 0.9042, 0.4863, 0.8659], ["O", 0.196, 0.1152, 0.51], ["O", 0.1719, 0.0863, 0.9653], ["Si", 0.4369, 0.1451, 0.7525], ["O", 0.5691, 0.9025, 0.6963], ["O", 0.659, 0.3134, 0.8098], ["Si", 0.1659, 0.7167, 0.4973], ["O", 0.2433, 0.4267, 0.8098], ["O", 0.6092, 0.0312, 0.5895], ["O", 0.4433, 0.2371, 0.7902], ["O", 0.2196, 0.8764, 0.7726], ["O", 0.8224, 0.9333, 0.9675], ["O", 0.8051, 0.9589, 0.8155], ["O", 0.4219, 0.7706, 0.9004], ["Si", 0.2454, 0.1183, 0.6884], ["O", 0.0629, 0.4014, 0.7579], ["Si", 0.0327, 0.5338, 0.581], ["O", 0.1704, 0.3186, 0.9415], ["O", 0.5363, 0.0342, 0.4503], ["O", 0.4137, 0.0721, 0.5414], ["Si", 0.9335, 0.2154, 0.9032], ["O", 0.0209, 0.4171, 0.5507], ["Si", 0.9402, 0.4729, 0.7434], ["O", 0.2569, 0.7548, 0.536], ["Si", 0.4048, 0.3408, 0.4722], ["O", 0.4965, 0.7342, 0.7532], ["O", 0.4148, 0.0098, 0.772], ["O", 0.2965, 0.429, 0.8876], ["Si", 0.4864, 0.7822, 0.7065], ["O", 0.1785, 0.5684, 0.5862], ["O", 0.9497, 0.641, 0.5612], ["O", 0.3752, 0.881, 0.4237], ["O", 0.0053, 0.0257, 0.4628], ["O", 0.6118, 0.4354, 0.5636], ["Si", 0.9706, 0.0221, 0.5816], ["O", 0.2584, 0.2166, 0.5816], ["O", 0.738, 0.1718, 0.4458], ["Si", 0.4478, 0.8734, 0.9347], ["Si", 0.2044, 0.1439, 0.6201], ["O", 0.5534, 0.7255, 0.8312], ["Si", 0.9777, 0.7354, 0.7251], ["O", 0.9777, 0.7486, 0.9537], ["O", 0.1414, 0.1351, 0.4165], ["O", 0.4962, 0.2318, 0.948], ["Si", 0.7996, 0.8998, 0.7701], ["O", 0.1136, 0.5517, 0.9216], ["O", 0.6131, 0.6159, 0.4253], ["Si", 0.5963, 0.5834, 0.6443], ["Si", 0.0494, 0.1218, 0.4984], ["O", 0.1191, 0.7602, 0.7135], ["Si", 0.2176, 0.8647, 0.7232], ["Si", 0.5234, 0.2902, 0.8274], ["Si", 0.1119, 0.1202, 0.839], ["O", 0.031, 0.7771, 0.5037], ["O", 0.0861, 0.1618, 0.8905], ["O", 0.8484, 0.0689, 0.6045], ["Be", 0.8873, 0.8559, 0.9358], ["O", 0.691, 0.2573, 0.5977], ["O", 0.3442, 0.8228, 0.7018], ["Si", 0.9501, 0.3823, 0.508], ["O", 0.017, 0.2629, 0.4878], ["Si", 0.4207, 0.7467, 0.8523], ["Si", 0.5548, 0.0235, 0.5439], ["Si", 0.1008, 0.3903, 0.8051], ["Si", 0.6702, 0.784, 0.5097], ["O", 0.1898, 0.5688, 0.507], ["Si", 0.552, 0.5745, 0.558], ["O", 0.499, 0.0024, 0.9155], ["O", 0.0209, 0.0072, 0.8359], ["O", 0.1579, 0.214, 0.6622], ["O", 0.9453, 0.2118, 0.9518], ["Si", 0.7214, 0.4448, 0.7993], ["O", 0.8474, 0.4043, 0.985], ["O", 0.529, 0.6703, 0.6774], ["O", 0.3608, 0.8716, 0.8359], ["O", 0.5512, 0.4428, 0.6421], ["O", 0.1378, 0.6346, 0.9982], ["O", 0.9587, 0.6174, 0.7544], ["Si", 0.3349, 0.4809, 0.8439], ["O", 0.3276, 0.9038, 0.9625], ["O", 0.7779, 0.4968, 0.8406], ["Be", 0.7176, 0.3387, 0.5534], ["O", 0.3601, 0.3031, 0.5176], ["O", 0.969, 0.0843, 0.5375], ["O", 0.574, 0.6484, 0.5999], ["O", 0.0193, 0.4784, 0.8337], ["O", 0.7197, 0.7756, 0.7743], ["O", 0.888, 0.8796, 0.8902], ["O", 0.314, 0.0719, 0.6459], ["O", 0.6129, 0.6497, 0.5206], ["O", 0.2062, 0.7399, 0.4516], ["O", 0.811, 0.354, 0.5212], ["O", 0.3233, 0.1848, 0.7235], ["O", 0.5569, 0.1367, 0.7246], ["Si", 0.2188, 0.4561, 0.9279], ["O", 0.4703, 0.4251, 0.8375], ["O", 0.2436, 0.0734, 0.8245], ["Si", 0.1931, 0.18, 0.9284], ["O", 0.9166, 0.7, 0.6815], ["O", 0.8531, 0.1159, 0.879], ["Si", 0.2671, 0.6069, 0.5486], ["O", 0.2957, 0.2969, 0.4434], ["O", 0.4407, 0.4799, 0.4585], ["O", 0.0774, 0.2469, 0.8179], ["O", 0.7988, 0.8061, 0.5325], ["O", 0.7445, 0.5769, 0.6494], ["O", 0.7055, 0.7966, 0.4619], ["Si", 0.3078, 0.9568, 0.8012], ["Be", 0.0033, 0.6345, 0.923], ["O", 0.6896, 0.0909, 0.6622], ["O", 0.8596, 0.3636, 0.42], ["O", 0.1763, 0.9998, 0.7072], ["O", 0.97, 0.4885, 0.4719], ["Si", 0.4648, 0.1467, 0.9086], ["O", 0.5466, 0.8045, 0.9626], ["O", 0.9116, 0.4607, 0.6958], ["Si", 0.9394, 0.7764, 0.5429], ["Si", 0.7102, 0.1128, 0.614], ["Si", 0.6123, 0.1474, 0.4693], ["O", 0.3157, 0.1522, 0.9037], ["O", 0.3089, 0.4934, 0.965], ["O", 0.7453, 0.9995, 0.7382]]}, "definitions": "The barrier for holes is the channel's valence edge less the insulator's, and that for electrons is the insulator's conduction edge less the channel's. By our own rule, the glass's valence edge passes over one filled level for every 20 anions, which in oxides usually puts it 0.2 to 0.7 eV under the highest, and with nitrogen can put it further. Its conduction edge passes over up to as many empty levels that are spread over fewer than ten atoms.", "run_times": ["r²SCAN and HSE06 on the channel's crystal in our DFT code (8 atoms): 26 s on 16 vCPUs (Intel Xeon).", "melt, quench and vibrations of the glass with PET-MAD, 6 runs (116 atoms): 2,391 to 2,605 s each on 4 vCPUs (AMD EPYC).", "r²SCAN relaxation of the glass in our DFT code, 6 runs (116 atoms): 122 to 390 s each on 16 vCPUs (AMD EPYC, Intel Xeon).", "levels of the glass in our DFT code, once with HSE06 and twice with dielectric-dependent PBE0, 6 runs (116 atoms): 245 to 318 s each on 16 vCPUs (AMD EPYC, Intel Xeon).", "melt and quench of the insulator on the channel with PET-MAD, 10 runs (232 atoms): 1,184 to 1,641 s each on 16 vCPUs (AMD EPYC).", "r²SCAN relaxation of the stack in our DFT code, 10 runs (232 atoms): 97 to 376 s each on 16 vCPUs (AMD EPYC, Intel Xeon)."]}